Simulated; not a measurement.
{"formula": "AgCuIn2Te4", "space_group": "I-42m", "property": "lattice thermal conductivity", "of": {"temperature_K": 300}, "method": {"name": "the phonons' Boltzmann equation with three-phonon, four-phonon and isotope scattering, and wave-like tunnelling between branches, on forces from r²SCAN+rVV10", "program": "The DFT code, phono3py 4.13 and FourPhonon 1.3, with our own scripts for the force constants", "known_error": "In our test of r²SCAN near 300 K on 44 crystals that are bonded in three dimensions, it lay typically 13% above single crystals' measured values and 50% above polycrystals', and one in ten was off by a factor of 2."}, "notes": ["Ag and Cu are ordered here on sites with like surroundings, over which a real sample may mix them at random. The conductivity is the ordered model's. Scattering by disorder is left out, so the disordered alloy's may be several times lower, above all where it mixes unlike masses.", "The conductivity is a mean over directions, for the perfect lattice as it is at 0 K, whether or not that survives to this temperature.", "The force constants were fitted to the forces in 140 randomly displaced supercells, without the long-range forces of Born charges, for which the crystal's gap in r²SCAN+rVV10 is too narrow.", "The strongest bonds set the cubic forces' share, which says little of a loosely held atom.", "The carriers' medians are weighted by the heat that each mode carries, and that of the free path needn't be the product of the other two. These medians follow whichever modes still carry the heat, so more scattering can raise them.", "Branches are counted from the lowest at each wavevector.", "The phonons' mesh has 1,210 wavevectors, and a listed mode's share of the heat is that of all its equivalent wavevectors together. The modes nearest Γ also stand for the longer waves that the mesh misses, so their shares, and those of the lowest frequencies, depend on the mesh. The four-phonon rates are sampled at random, so the lifetime and share of a mode that is scattered mostly that way can be far off.", "Tunnelling between branches is in the conductivity, and is left out of the shares of the heat and of the medians.", "The grains' walls are taken to scatter every phonon. The values by axis within one grain have the bulk crystal's tunnelling.", "Wavevectors q are in the reciprocal axes of the conventional cell.", "The values leave out spin–orbit coupling.", "The remaining notes are on the crystal's structure and ground state.", "The ground state's two gaps alone don't show whether spin–orbit coupling has inverted the bands.", "r²SCAN+rVV10 puts Cu's and Ag's filled d levels too high, so such a compound's gap is typically 0.6 to 1.1 eV too narrow, and can close.", "With spin–orbit coupling a gap in r²SCAN+rVV10 is usually too narrow, unless the bands are inverted, so it needn't be nearer the real one than the gap without."], "caution": "Some of these results are doubtful; see the notes after them.", "structure": {"cell": {"a": 6.332, "c": 12.583}, "sites": [["Ag", "2a", 0, 0, 0], ["Cu", "2b", 0, 0, 0.5], ["In", "4d", 0, 0.5, 0.25], ["Te", "8i", 0.2365, 0.2365, 0.3855]], "relaxed_in": "r²SCAN+rVV10", "starting_structure": "a calculated one from the Alexandria database"}, "values": {"conductivity_W_per_m_K": 3.0, "conductivity_by_axis_W_per_m_K": {"a": 3.1, "b": 3.1, "c": 2.8}, "isotopically_pure_conductivity_W_per_m_K": 3.0, "conductivity_in_100_nm_grains_W_per_m_K": 1.6, "conductivity_by_axis_within_one_100_nm_grain_W_per_m_K": {"a": 1.7, "b": 1.7, "c": 1.3}, "frequency_below_which_heat_is_carried_in_100_nm_grains_cm-1": {"50%": 37, "90%": 79}, "percent_of_heat_by_the_lowest_three_branches_in_100_nm_grains": 51, "lattice_thermal_diffusivity_mm2_per_s": 2.4, "isochoric_heat_capacity_MJ_per_m3_K": 1.28, "heat_carriers": {"median_free_path_nm": 110, "median_speed_km_per_s": 1.7, "median_lifetime_ps": 50, "percent_of_heat_capacity_that_carries_half_the_heat": 0.57}, "frequency_below_which_heat_is_carried_cm-1": {"50%": 23, "90%": 62}, "percent_of_heat_by_frequency_cm-1": {"0 to 10": 11, "10 to 20": 35, "20 to 30": 18, "30 to 40": 10, "40 to 50": 9, "50 to 60": 6, "60 to 70": 3, "70 to 80": 3, "80 to 90": 2, "over 90": 4}, "percent_of_heat_by_branch": {"1": 27, "2": 27, "3": 18, "4": 3, "5": 4, "6": 4, "7 to 24": 17}, "modes_that_carry_the_most_heat": [{"branch": 3, "at": "q = (1/11, 0, 0)", "equivalent_wavevectors": 4, "frequency_cm-1": 16, "speed_km_per_s": 3.2, "lifetime_ps": 160, "percent_of_heat": 5.3}, {"branch": 2, "at": "q = (1/11, 0, 0)", "equivalent_wavevectors": 4, "frequency_cm-1": 10, "speed_km_per_s": 1.9, "lifetime_ps": 320, "percent_of_heat": 3.9}, {"branch": 2, "at": "q = (1/11, 0, 1/5)", "equivalent_wavevectors": 8, "frequency_cm-1": 14, "speed_km_per_s": 1.8, "lifetime_ps": 160, "percent_of_heat": 3.3}, {"branch": 3, "at": "q = (1/11, 0, 1/5)", "equivalent_wavevectors": 8, "frequency_cm-1": 25, "speed_km_per_s": 3.3, "lifetime_ps": 50, "percent_of_heat": 3.2}, {"branch": 1, "at": "q = (1/11, 0, 0)", "equivalent_wavevectors": 4, "frequency_cm-1": 9, "speed_km_per_s": 1.9, "lifetime_ps": 260, "percent_of_heat": 2.9}, {"branch": 3, "at": "q = (0, 0, 1/5)", "equivalent_wavevectors": 2, "frequency_cm-1": 17, "speed_km_per_s": 3.2, "lifetime_ps": 140, "percent_of_heat": 2.7}, {"branch": 2, "at": "q = (0, 0, 1/5)", "equivalent_wavevectors": 2, "frequency_cm-1": 10, "speed_km_per_s": 1.8, "lifetime_ps": 410, "percent_of_heat": 2.6}, {"branch": 1, "at": "q = (0, 0, 1/5)", "equivalent_wavevectors": 2, "frequency_cm-1": 10, "speed_km_per_s": 1.8, "lifetime_ps": 410, "percent_of_heat": 2.6}], "heat_capacity_weighted_anharmonic_linewidth_percent_of_frequency": 2.4, "cubic_forces_at_classical_thermal_displacements_percent_of_harmonic": 23, "four_phonon_percent_of_heat_carrying_phonons_scattering": 24, "tunnelling_percent_of_conductivity": 3}, "ground_state": {"method": "r²SCAN+rVV10", "program": "dft", "energy_above_hull_meV_per_atom": 4, "magnetic_order": "none"}, "notes_on_the_results": {"notes": ["The conductivity would be 35% higher without four-phonon scattering, and 1% lower in the relaxation-time approximation.", "Our own correction for the longest sound waves, which phono3py's mesh samples poorly, gives 15% of the conductivity.", "Tunnelling isn't calculated again for the mean values without four-phonon scattering, with one isotope of each element and in grains, but is held at 0.08 W/(m K).", "By the fitted force constants, the lowest optical mode at Γ is 34 cm⁻¹, moving the atoms mostly perpendicular to c, with 43% of its kinetic energy on Te, 27% on Ag and 25% on In; and the lowest mode of the waves that double the cell, at q = (1/2, 1/2, 0), is 26 cm⁻¹, moving the atoms mostly perpendicular to c, with 51% of its kinetic energy on Te, 36% on Ag and 12% on Cu. Under 40 cm⁻¹ the fit can be off by tens of cm⁻¹, and can hide a weak instability.", "A separate calculation of its harmonic spectrum, by frozen waves, found no imaginary mode at its own wavevectors."]}, "run_times": {"this_property": ["Drawing of randomly displaced supercells: 1 s on 4 vCPUs (Intel Xeon).", "r²SCAN+rVV10 single point, 144 runs: from 13 s (24 atoms, 16 k-points) to 5.3 min (40 atoms, 60 k-points) on 16 vCPUs (AMD EPYC), summing to 79 min.", "phono3py and FourPhonon, phonon Boltzmann transport with three-phonon scattering and randomly sampled four-phonon processes, after a fit of force constants to given forces (8 atoms, 1,210 three-phonon q-points): 4.0 min on 16 vCPUs (AMD EPYC).", "Together these used 22 vCPU-hours."]}}